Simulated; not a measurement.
{"film": "amorphous In–Ga oxide (In:Ga = 2:1)", "defect": "an oxygen vacancy", "method": "Plane-wave PAW DFT in VASP 6.6.1, with the potentials In_d, Ga_d_GW, Zn, O and H, at 450 eV, in a periodic amorphous cell of about 72 metal atoms, made self-consistent at the one k-point (¼, ¼, ¼). Each run begins with a rough one in PBEsol, which in a charged cell gives a BRMIX warning, as it starts from neutral atoms. Every run is a single point at a structure that r²SCAN relaxed in our DFT code, in a cell that a learned potential had quenched. A defect's structure is a minimum from a search about one site. It needn't be the lowest there, nor its charge the stable one. The cell has one defect for about 100 O, and a uniform background cancels any charge. Its O are matched to the perfect film's by the least movement, which also names any vacant site, and a distance from the defect is from the nearest of that site and its H. The O K edge is the absorption of X-rays by one O's 1s electron, in the dipole approximation, as the mean of three polarisations. The cell is made self-consistent, without spin, with a whole 1s electron or half of one taken from that O and from the cell, in the meta-GGA r²SCAN or LAK. With that density held, the empty levels are found at four special k-points. A line's energy is its level, plus the cost in total energy of the whole hole in the same functional, plus one constant for each method, which puts crystalline ZnO's highest peak at 537.6 eV, the median of seven published spectra, which span 1.1 eV. Lines are Gaussians, 1 eV wide at half height, and there are no vibrations or excitations of a second electron. Everything is for 528 to 548 eV. The edge is where the cross-section first reaches 0.25 Mb, the mean energy is weighted by it, and a peak is a maximum that stands out by 3% of the highest. An initial-state shift is the depth of r²SCAN's 1s level with no hole, less the mean in the perfect cell. For that, the levels of the half of the atoms that lie furthest from the defect are aligned with the perfect cell's. The O is the hydroxyl's, or at a vacancy the one within 4 Å whose level the vacancy changes most, up or down. It's compared with the O at the same site of the perfect film. A film's spectrum would be the mean over all its O. In, Ga and Zn count as bonded to O within 2.65, 2.35 and 2.5 Å, and to H within 2.45, 2.2 and 2.25, and H to O within 1.3.", "film's_making": "The film is modelled by 8 cubic, periodic and stoichiometric cells of 180 atoms, with no surface and no hydrogen of their own. A learned potential cooled each from a melt, at 10 K/ps from 1,900 to 700 K, at no pressure. r²SCAN relaxed the cells to zero pressure, though a cube keeps a shear stress of about 1 GPa, and aged them: it put a vacancy (neutral, and +2) or a proton at each O, or a hydride beside each metal atom, relaxed, undid that and relaxed again, and kept any form that was over 0.04 eV lower with no O–O or metal–metal bond. A wider search can still find lower ones. A sputtered or ALD film isn't made so, and its structure may differ.", "known_errors": "At three sites in r²SCAN with a whole hole, a 3×3×3 mesh in place of the four k-points changed the cross-section by 1% on average, and moved the edge and peaks by at most 0.1 eV, though a faint peak can come or go. No larger cell was tried, and no second code has repeated a spectrum.", "lab_check": "Six measured peaks of crystalline β-Ga₂O₃, In₂O₃ and Mg(OH)₂ were compared with our nearest ones. On the scale that we had fixed beforehand, from the highest peaks of ZnO and MgO, r²SCAN's with a whole hole were 1.0 eV off on average, or 30% of the peaks' spacing, which misses our bar of 15%. That matched different peaks of MgO, so after seeing the spectra we set the scale here on ZnO alone. On it the miss is 0.5 eV (15%) with a whole hole in either functional, which is no fresh test. Half a hole does as well on the oxides, but gives no separate first peak in the hydroxide. The heights weren't checked, and we found no measured spectrum of a film like these or of a defect.", "series": "O K edges: oxygen vacancies in amorphous In–Ga oxide (In:Ga = 2:1)", "cell": {"name": "cell 7, site 164", "atoms_with_no_defect": "In48 Ga24 O108", "side_Å": 13.21, "film's_density_g/cm³": 6.44}, "charge": "0", "metals_about_the_vacant_site_in_the_perfect_film": "InGa2", "atoms_within_4_Å_of_the_defect_or_described_below,_by_their_numbers_in_this_cell,_xyz_in_Å": "the vacant site: 0.00 0.00 0.00; Ga 62: 0.76 1.38 -0.72; Ga 58: 1.00 -1.66 0.45; In 28: -0.72 0.93 2.05; O 83: 0.11 -1.27 2.03; O 92: 0.71 -2.30 -1.35; O 117: 2.13 0.45 -1.87; O 114: -0.79 2.71 0.60; O 128: -2.66 0.40 1.12; In 1: -1.50 -1.81 -1.78; O 101: 2.72 -1.04 0.56; O 75: -0.09 2.30 -2.17; O 153: 1.03 1.89 2.46; O 148: -0.58 -0.62 -3.19; O 132: -1.83 -2.77 0.15; O 98: 2.04 2.81 -0.28; Ga 64: 3.53 -0.32 -0.90; In 26: 1.44 -1.42 -3.20; O 113: 1.20 -3.48 1.00; O 134: -2.98 1.93 -1.58; In 29: -3.37 -1.59 1.13; O 85: -3.43 -0.90 -1.75", "about_this_form": ["In r²SCAN this form's highest filled level lies over the conduction edge or within 0.3 eV of it, so in a larger cell the band may take its electrons."], "O": "atom 83", "is": "the most changed O within 4 Å", "neighbours_(and_how_many_O_each_metal_has)": "Ga at 1.86 Å (4 O), In at 2.25 Å (5 O), In at 2.35 Å (6 O), In at 2.41 Å (6 O)", "from_the_defect_Å": 2.4, "in_the_perfect_film": "Ga at 1.90 Å (5 O), In at 2.13 Å (5 O), In at 2.23 Å (6 O), In at 2.52 Å (7 O)", "moved_from_there_Å": 0.27, "initial-state_shift_in_r²SCAN_eV": 0.43, "of_which_the_change_from_the_perfect_film_eV": 0.49, "absorption_in_the_perfect_film": {"cross-section_in_Mb_at_every_0.5_eV_from_528_eV": {"r²SCAN, whole hole": "0.00 0.00 0.00 0.00 0.00 0.02 0.08 0.21 0.42 0.74 1.01 1.01 0.91 0.73 0.60 0.61 0.55 0.51 0.58 0.69 0.74 0.69 0.63 0.65 0.62 0.55 0.51 0.47 0.40 0.33 0.29 0.31 0.37 0.40 0.43 0.43 0.43 0.43 0.41 0.40 0.42", "r²SCAN, half a hole": "0.00 0.00 0.00 0.00 0.02 0.06 0.13 0.25 0.45 0.76 1.03 1.02 0.89 0.81 0.82 0.73 0.58 0.59 0.70 0.83 0.87 0.81 0.79 0.79 0.74 0.70 0.69 0.59 0.47 0.38 0.36 0.39 0.41 0.45 0.48 0.50 0.51 0.48 0.45 0.45 0.47", "LAK, whole hole": "0.00 0.00 0.00 0.00 0.01 0.03 0.09 0.21 0.42 0.74 0.99 0.98 0.89 0.71 0.61 0.59 0.52 0.49 0.56 0.65 0.69 0.64 0.59 0.62 0.61 0.53 0.48 0.46 0.40 0.33 0.29 0.31 0.36 0.40 0.42 0.43 0.43 0.42 0.41 0.41 0.42"}, "peaks_in_eV_(and_Mb)": {"r²SCAN, whole hole": "533.2 (1.03), 537.9 (0.74), 546.1 (0.43)", "r²SCAN, half a hole": "533.2 (1.05), 537.9 (0.87), 545.9 (0.52)", "LAK, whole hole": "533.2 (1.01), 538.0 (0.69), 539.7 (0.63)"}, "edge_eV": {"r²SCAN, whole hole": 531.62, "r²SCAN, half a hole": 531.51, "LAK, whole hole": 531.6}, "mean_energy_eV": {"r²SCAN, whole hole": 538.61, "r²SCAN, half a hole": 538.72, "LAK, whole hole": 538.62}}, "absorption_with_the_defect": {"cross-section_in_Mb_at_every_0.5_eV_from_528_eV": {"r²SCAN, whole hole": "0.00 0.00 0.00 0.00 0.01 0.07 0.20 0.33 0.57 1.08 1.39 1.04 0.66 0.43 0.40 0.46 0.50 0.51 0.54 0.56 0.59 0.60 0.62 0.69 0.71 0.65 0.55 0.47 0.41 0.34 0.29 0.29 0.31 0.35 0.38 0.39 0.41 0.44 0.45 0.45 0.41", "r²SCAN, half a hole": "0.00 0.00 0.00 0.01 0.06 0.15 0.24 0.36 0.65 1.20 1.52 1.25 0.83 0.57 0.52 0.55 0.55 0.59 0.63 0.66 0.68 0.69 0.75 0.83 0.85 0.78 0.69 0.58 0.47 0.39 0.34 0.35 0.38 0.41 0.43 0.45 0.49 0.50 0.50 0.47 0.45", "LAK, whole hole": "0.00 0.00 0.00 0.00 0.02 0.09 0.22 0.34 0.59 1.08 1.31 0.98 0.62 0.42 0.40 0.45 0.47 0.50 0.53 0.53 0.56 0.57 0.58 0.64 0.69 0.63 0.53 0.46 0.41 0.34 0.29 0.28 0.31 0.35 0.37 0.39 0.41 0.43 0.45 0.44 0.41"}, "peaks_in_eV_(and_Mb)": {"r²SCAN, whole hole": "532.9 (1.39), 539.9 (0.72), 547.2 (0.46)", "r²SCAN, half a hole": "533.0 (1.52), 539.8 (0.85), 546.8 (0.50)", "LAK, whole hole": "532.9 (1.32), 540.0 (0.69), 547.2 (0.45)"}, "edge_eV": {"r²SCAN, whole hole": 531.2, "r²SCAN, half a hole": 531.07, "LAK, whole hole": 531.12}, "mean_energy_eV": {"r²SCAN, whole hole": 538.41, "r²SCAN, half a hole": 538.35, "LAK, whole hole": 538.41}}, "change_from_the_perfect_film_eV": {"edge": {"r²SCAN, whole hole": -0.42, "r²SCAN, half a hole": -0.44, "LAK, whole hole": -0.48}, "mean energy": {"r²SCAN, whole hole": -0.2, "r²SCAN, half a hole": -0.37, "LAK, whole hole": -0.21}}, "run_times": ["r²SCAN ground state, with core levels and field gradients, in VASP, 2 runs (179 to 180 atoms): 722 to 745 s each on 16 vCPUs (AMD EPYC).", "r²SCAN single point with a core hole, and its absorption at that density, in VASP, 2 runs (179 to 180 atoms): 2,523 to 3,555 s each on 16 vCPUs (AMD EPYC, Intel Xeon).", "r²SCAN single point with half a core hole, and its absorption at that density, in VASP, 2 runs (179 to 180 atoms): 2,496 to 3,234 s each on 16 vCPUs (AMD EPYC, Intel Xeon).", "LAK single point with a core hole, and its absorption at that density, in VASP, 2 runs (179 to 180 atoms): 3,122 to 3,309 s each on 16 vCPUs (AMD EPYC, Intel Xeon).", "LAK ground state, with core levels and field gradients, in VASP, 2 runs (179 to 180 atoms): 754 to 998 s each on 16 vCPUs (AMD EPYC, Intel Xeon)."]}